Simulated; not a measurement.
{"formula": "NaZnInCl4", "space_group": "P2_1/m", "property": "Bader charges", "method": {"name": "r²SCAN+rVV10, with Bader's analysis of the density", "program": "our DFT code", "known_error": "In our tests on over 100 crystals, our DFT code's and VASP's mean charges of an element differed by 0.01 e in the median, and by about 0.3 e at most, in perchlorates, where our DFT code's match a calculation with all the electrons."}, "notes": ["A Bader charge is not an oxidation state: in a salt it's usually smaller, and in an alloy it also counts how the atoms share the space.", "Our own script averages the atoms' charges, and gives any maximum of the density on a bond between two like atoms of a non-metal or metalloid to those atoms.", "The remaining notes are on the crystal's structure and ground state.", "The gap of a halide in r²SCAN+rVV10 is typically 25 to 35% too narrow, by our tests."], "structure": {"cell": {"a": 6.573, "b": 6.857, "c": 8.42, "beta": 108.07}, "sites": [["Na", "2e", 0.2227, 0.25, 0.0588], ["Zn", "2e", 0.7733, 0.25, 0.1796], ["In", "2e", 0.2468, 0.25, 0.5695], ["Cl", "2e", 0.5497, 0.25, 0.9153], ["Cl", "2e", 0.5835, 0.25, 0.3605], ["Cl", "4f", -0.0029, 0.4948, 0.7794]], "relaxed_in": "r²SCAN+rVV10", "starting_structure": "a calculated one from the Alexandria database"}, "values": {"mean_charges_e": {"Na": 0.89, "Zn": 1.14, "In": 0.84, "Cl": -0.72}, "mean_basin_volumes_Å3": {"Na": 9.7, "Zn": 11.9, "In": 30.2, "Cl": 32.1}}, "ground_state": {"method": "r²SCAN+rVV10", "program": "our DFT code", "energy_above_hull_meV_per_atom": 26, "magnetic_order": "none"}, "run_times": {"this_property": ["Our DFT code, r²SCAN+rVV10 single point with Bader charges (14 atoms, 120 k-points): 21 s on 16 vCPUs (Intel Xeon)."]}}